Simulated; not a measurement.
{"formula": "MnTa2S6", "space_group": "C2/m", "property": "refractive index and optical absorption", "method": {"name": "r²SCAN+rVV10 by independent particles, moved to HSE06's gap, without excitons, local fields, phonons or spin–orbit coupling", "program": "dft", "known_error": "We have no test on magnets, and in our tests on 54 other crystals with direct gaps over 1.2 eV, it missed the refractive index measured below the gap by 3% on average."}, "notes": ["HSE06 can hold up moments and open a false gap in a compound that is really a metal, as many with one d electron or a mixed valence are.", "The onsets share the error of HSE06's gap. In our tests on 44 magnetic insulators of 3d metals, HSE06 missed the measured gap, mostly an edge of absorption, by 0.7 eV on average, and was usually too wide.", "The remaining notes are on the crystal's structure and ground state.", "r²SCAN+rVV10 can choose the wrong magnetic order, or give one to a crystal that really has none."], "caution": "Some of these results are doubtful; see the notes after them.", "structure": {"cell": {"a": 12.085, "b": 3.288, "c": 9.954, "beta": 117.39}, "sites": [["Mn", "2a", 0, 0, 0], ["Ta", "4i", 0.3195, 0, 0.7088], ["S", "4i", 0.0086, 0, 0.2345], ["S", "4i", 0.2123, 0, 0.124], ["S", "4i", 0.3371, 0, 0.4584]], "relaxed_in": "r²SCAN+rVV10", "starting_structure": "a calculated one from the Alexandria database"}, "values": {"refractive_index_at_long_wavelengths": 4.07, "electronic_permittivity": 16.6, "refractive_index_at_589_nm": 3.33, "refractive_index_at_589_nm_by_polarisation": {"at 3° from b": 3.16, "at 4° from a": 3.18, "nearly perpendicular to the ab plane": 3.7}, "birefringence_at_long_wavelengths": 1.973, "birefringence_at_589_nm": 0.544, "abbe_number": null, "onset_of_direct_absorption_at_1_per_μm_eV": 0.62, "onset_above_band_gap_eV": 0.11, "onset_of_direct_absorption_at_10_per_μm_eV": 0.65, "direct_absorption_at_589_nm_per_μm": 20, "efficiency_of_an_ideal_solar_cell_0.5_μm_thick_by_direct_absorption_percent": 13.9}, "ground_state": {"method": "r²SCAN+rVV10", "program": "dft", "energy_above_hull_meV_per_atom": 48, "magnetic_order": "antiferromagnetic"}, "notes_on_the_results": {"notes": ["Every transition is moved up by 0.35 eV, which makes the least direct gap 0.62 eV, as in HSE06. The band gap in HSE06 is 0.51 eV, and without phonons nothing is absorbed between the two.", "The transition across r²SCAN+rVV10's least direct gap is weak: its Kane energy 2|p|²/m is 0.12 eV, as a mean over polarisations. The first transition at that point whose mean Kane energy is 1 eV or more lies 2.28 eV higher. But absorption is strong just above that gap, so the transition across the least direct gap doesn't describe the edge.", "Some polarisation reaches 1 per μm at 0.62 eV, and at 1.41 eV all of them do, a spread of 0.78 eV. The first polarisation lies at 51° from c and the last at 12° from a, 80° apart.", "Up to 8 eV, the mean ε₂, smoothed by 0.1 eV, has peaks of 20 at 1.3 eV, 8.3 at 2.5 eV and 11 at 5.9 eV.", "Light of 589 nm lies above the direct gap, so the index there is the real part of a complex one, which we haven't tested and which can change fast with the wavelength. The mean index rises by 0.0778 from 656 to 486 nm, for an Abbe number of 29.8, which doesn't count, since the crystal absorbs at or near those wavelengths.", "Sunlight (AM1.5G) offers 66.5 mA/cm² above the band gap of 0.51 eV, of which a film 500 nm thick on a mirror, with no reflection at its front, absorbs 61.1 by direct transitions. With only the radiative loss of a perfect absorber with that gap, a film's efficiency would be 13.9%. That is as uncertain as the absorption near the edge.", "The shift exceeds the gap that it corrects, so the strength of the absorption near the edge is uncertain. Where that absorption is strong, the index is uncertain too, even at long wavelengths. In a magnet one shift for all transitions is crude, and those within an ion's own shell, which colour many such crystals, are missing. Its magnetic order, with its orbitals, has less symmetry than the given structure, and so adds to any difference between polarisations. Domains, or warmth, would average that part out. Local fields would lower the index and the absorption most for light polarised perpendicular to its layers. In our tests on four layered semiconductors, that index less the one within the layers was 0.2 to 0.6 too high, so a large birefringence may be half the real one, and a small one many times too small or of the wrong sign.", "The remaining notes are on the crystal's structure and ground state.", "Another structure of this formula, one from Alexandria in space group C2/m too but with its atoms arranged differently, lies 15 meV per atom below the crystal.", "A non-collinear magnetic order, of which none was calculated, is likely to be lower.", "The ground state's band edges weren't searched for again with spin–orbit coupling, so its gap with that may be too wide.", "Calculated moments can open a gap as narrow as this crystal's in one that is really a metal, as r²SCAN's do in TaSe₂, though a real gap may also be wider."]}, "run_times": {"this_property": ["HSE06 single point with band energies, 6 runs (36 atoms, 12 k-points, spin-polarised): from 84 s (bands at 7 k-points) to 1.9 min (bands at 15 k-points) on 32 vCPUs (AMD EPYC), summing to 10 min.", "PBEsol+U single point, 2 runs (36 atoms, 4 k-points, spin-polarised): 14 to 22 s each on 4 vCPUs (AMD EPYC).", "PBEsol+U search for the lowest filling of the orbitals (36 atoms, 4 k-points, spin-polarised, light settings): 63 s on 4 vCPUs (AMD EPYC).", "r²SCAN+rVV10 single point with independent-particle optics (36 atoms, 60 k-points, 350 bands, k·p interpolation between the k-points, spin-polarised): 3.9 min on 16 vCPUs (AMD EPYC).", "r²SCAN+rVV10 single point with independent-particle optics (36 atoms, 60 k-points, 1 k-point for the optics, 103 empty bands, spin-polarised): 2.1 min on 16 vCPUs (AMD EPYC).", "Together these used 7.0 vCPU-hours."]}}